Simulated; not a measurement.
{"formula": "CuAu3In", "space_group": "Pmmn", "property": "plasma frequency and Fermi velocity", "method": {"name": "r²SCAN", "program": "The DFT code and BoltzTraP2 26.3.1", "known_error": "In our tests on 28 metals, its plasma frequencies missed the measured ones by 13% in the median and were mostly too high, most of all in the magnets Fe and FeSn, at 1.7 and 2.6 times the measured."}, "notes": ["BoltzTraP2 interpolated the bands from 9456 irreducible k-points. The sums over the Fermi surface are at 300 K, without spin–orbit coupling. The plasma frequency is Drude's, unscreened. All electrons are taken to have one mean free path λ, which isn't calculated. Correlations that make electrons heavier are left out."], "values": {"plasma_frequency_eV": 5.9, "rms_fermi_velocity_1e5_m_per_s": 8.4, "resistivity_times_mean_free_path_1e-16_ohm_m2": 12.9, "lowest_plasma_frequency_eV": 5.34, "highest_plasma_frequency_eV": 6.24, "resistivity_times_mean_free_path_along_best_axis_1e-16_ohm_m2": 12.1, "resistivity_times_mean_free_path_along_worst_axis_1e-16_ohm_m2": 14.3}, "structure": {"origin_choice": 2, "cell": {"a": 4.198, "b": 5.518, "c": 7.929}, "sites": [["Cu", "2a", 0.25, 0.25, 0.1256], ["Au", "2b", 0.25, 0.75, 0.0672], ["Au", "4e", 0.25, 0.5004, 0.7421], ["In", "2b", 0.25, 0.75, 0.4358]], "relaxed_in": "r²SCAN", "starting_structure": "a calculated one from the Alexandria database"}, "ground_state": {"method": "r²SCAN", "program": "dft", "energy_above_hull_meV_per_atom": 52, "magnetic_order": "none"}, "notes_on_the_results": {"notes": ["The plasma frequency is 6.24 eV along a, 6.08 along c and 5.34 along b, with a root mean square of 5.90. On their own k-mesh, these sums have 0.35 states per eV and atom at the Fermi level.", "The resistivity times λ is 12.1 × 10⁻¹⁶ Ω m² along a, 12.5 along c and 14.3 along b, with a harmonic mean of 12.9.", "The remaining notes are on the crystal's structure and ground state.", "Another structure of this formula, one from Alexandria in space group P2_1/c, lies 22 meV per atom below the crystal."]}, "run_times": {"this_property": ["r²SCAN single point with band energies, 24 runs (10 atoms, 240 k-points): from 13 s (bands at 84 k-points) to 71 s (bands at 945 k-points) on 16 vCPUs, summing to 14 min.", "BoltzTraP2, band interpolation and Boltzmann transport, 4 runs (10 atoms, 6 bands): from 11 s (495 irreducible k-points) to 17 s (1,287 irreducible k-points) on 4 vCPUs (AMD EPYC), summing to 53 s.", "BoltzTraP2, band interpolation and Boltzmann transport, 2 runs (10 atoms, 6 bands): 43 s (3,492 irreducible k-points) and 7.5 min (9,456 irreducible k-points) on 32 vCPUs (AMD EPYC).", "Together these used 8.2 vCPU-hours."]}}